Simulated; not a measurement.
{"formula": "Ag10Si4O13", "space_group": "P-1", "property": "electric field gradients and quadrupole couplings", "method": {"name": "r²SCAN", "program": "dft", "known_error": "In our tests on 74 crystals, 83 quadrupole couplings of various elements lay typically 10% from the measured ones, and within 25% four times in five, though small ones can be far off."}, "notes": ["The gradients are for atoms at rest. Vzz is the tensor's principal value of largest size. A coupling is the size of eQVzz/h, for the isotope's tabulated quadrupole moment Q (Stone, IAEA, INDC(NDS)-0833, 2021). A site's number counts its element's sites in the structure's order.", "The remaining notes are on the crystal's structure and ground state.", "r²SCAN puts Cu's and Ag's filled d levels too high, so such a compound's gap is typically 0.8 to 1.5 eV too narrow, and can close."], "caution": "Some of these results are doubtful; see the notes after them.", "values": {"sites": {"Ag1": {"Vzz_1e21_V_per_m2": -8.07, "asymmetry": 0.43}, "Ag2": {"Vzz_1e21_V_per_m2": -13.3, "asymmetry": 0.77}, "Ag3": {"Vzz_1e21_V_per_m2": -8.86, "asymmetry": 0.75}, "Ag4": {"Vzz_1e21_V_per_m2": 10.1, "asymmetry": 0.94}, "Ag5": {"Vzz_1e21_V_per_m2": -12.1, "asymmetry": 0.82}, "Ag6": {"Vzz_1e21_V_per_m2": -12.6, "asymmetry": 0.25}, "Ag7": {"Vzz_1e21_V_per_m2": -14.1, "asymmetry": 0.32}, "Ag8": {"Vzz_1e21_V_per_m2": -14.8, "asymmetry": 0.22}, "Ag9": {"Vzz_1e21_V_per_m2": 16.2, "asymmetry": 0.14}, "Ag10": {"Vzz_1e21_V_per_m2": 10.1, "asymmetry": 0.35}, "Si1": {"Vzz_1e21_V_per_m2": 2.14, "asymmetry": 0.4}, "Si2": {"Vzz_1e21_V_per_m2": -2.91, "asymmetry": 0.68}, "Si3": {"Vzz_1e21_V_per_m2": -2.73, "asymmetry": 0.85}, "Si4": {"Vzz_1e21_V_per_m2": 2.41, "asymmetry": 0.38}, "O1": {"Vzz_1e21_V_per_m2": -4.58, "asymmetry": 0.65, "Vzz_axis": "at 84° to its shortest bond (to Si)", "isotope": "17O", "quadrupole_coupling_size_MHz": 2.83, "highest_NQR_line_MHz": 0.794}, "O2": {"Vzz_1e21_V_per_m2": 8.2, "asymmetry": 0.36, "Vzz_axis": "at 19° to its shortest bond (to Si)", "isotope": "17O", "quadrupole_coupling_size_MHz": 5.08, "highest_NQR_line_MHz": 1.49}, "O3": {"Vzz_1e21_V_per_m2": 3.94, "asymmetry": 0.82, "Vzz_axis": "towards a neighbouring Si", "isotope": "17O", "quadrupole_coupling_size_MHz": 2.44, "highest_NQR_line_MHz": 0.665}, "O4": {"Vzz_1e21_V_per_m2": 7.28, "asymmetry": 0.61, "Vzz_axis": "at 21° to its shortest bond (to Si)", "isotope": "17O", "quadrupole_coupling_size_MHz": 4.5, "highest_NQR_line_MHz": 1.27}, "O5": {"Vzz_1e21_V_per_m2": -3.8, "asymmetry": 0.97, "isotope": "17O", "quadrupole_coupling_size_MHz": 2.35, "highest_NQR_line_MHz": 0.625}, "O6": {"Vzz_1e21_V_per_m2": 3.94, "asymmetry": 0.84, "Vzz_axis": "at 29° to its shortest bond (to Si)", "isotope": "17O", "quadrupole_coupling_size_MHz": 2.44, "highest_NQR_line_MHz": 0.662}, "O7": {"Vzz_1e21_V_per_m2": -4.88, "asymmetry": 0.2, "Vzz_axis": "at 88° to its shortest bond (to Si)", "isotope": "17O", "quadrupole_coupling_size_MHz": 3.02, "highest_NQR_line_MHz": 0.9}, "O8": {"Vzz_1e21_V_per_m2": -3.19, "asymmetry": 0.92, "Vzz_axis": "at 72° to its shortest bond (to Si)", "isotope": "17O", "quadrupole_coupling_size_MHz": 1.97, "highest_NQR_line_MHz": 0.529}, "O9": {"Vzz_1e21_V_per_m2": -3.09, "asymmetry": 0.96, "Vzz_axis": "at 88° to its shortest bond (to Si)", "isotope": "17O", "quadrupole_coupling_size_MHz": 1.91, "highest_NQR_line_MHz": 0.509}, "O10": {"Vzz_1e21_V_per_m2": 3.89, "asymmetry": 0.85, "Vzz_axis": "at 13° to its shortest bond (to Si)", "isotope": "17O", "quadrupole_coupling_size_MHz": 2.41, "highest_NQR_line_MHz": 0.652}, "O11": {"Vzz_1e21_V_per_m2": -5.92, "asymmetry": 0.62, "Vzz_axis": "at 80° to its shortest bond (to Si)", "isotope": "17O", "quadrupole_coupling_size_MHz": 3.67, "highest_NQR_line_MHz": 1.03}, "O12": {"Vzz_1e21_V_per_m2": 7.49, "asymmetry": 0.5, "Vzz_axis": "at 26° to its shortest bond (to Si)", "isotope": "17O", "quadrupole_coupling_size_MHz": 4.64, "highest_NQR_line_MHz": 1.33}, "O13": {"Vzz_1e21_V_per_m2": -3.95, "asymmetry": 0.42, "Vzz_axis": "at 86° to its shortest bond (to Si)", "isotope": "17O", "quadrupole_coupling_size_MHz": 2.44, "highest_NQR_line_MHz": 0.71}}}, "structure": {"cell": {"a": 7.996, "b": 9.211, "c": 11.367, "alpha": 112.49, "beta": 98.25, "gamma": 101.56}, "sites": [["Ag", "2i", 0.0114, 0.1968, 0.076], ["Ag", "2i", 0.1231, 0.5983, 0.1341], ["Ag", "2i", 0.1678, 0.7192, 0.4202], ["Ag", "2i", 0.1539, 0.4058, 0.4205], ["Ag", "2i", 0.2131, 0.1654, 0.5626], ["Ag", "2i", 0.3208, 0.3695, 0.9295], ["Ag", "2i", 0.3049, 0.0693, 0.0606], ["Ag", "2i", 0.3836, 0.7673, 0.0431], ["Ag", "2i", 0.4269, 0.8691, 0.3282], ["Ag", "2i", 0.4297, 0.267, 0.4076], ["Si", "2i", 0.0716, 0.966, 0.2499], ["Si", "2i", 0.2159, 0.577, 0.7451], ["Si", "2i", 0.2637, 0.9106, 0.7344], ["Si", "2i", 0.4464, 0.5118, 0.2511], ["O", "2i", 0.0158, 0.791, 0.1226], ["O", "2i", 0.1093, -0.005, 0.7082], ["O", "2i", 0.1154, 0.4093, 0.6166], ["O", "2i", 0.1572, 0.7287, 0.7216], ["O", "2i", 0.1691, 0.5797, 0.8793], ["O", "2i", 0.1768, 0.1185, 0.2231], ["O", "2i", 0.1893, 0.9588, 0.376], ["O", "2i", 0.2745, 0.4215, 0.1271], ["O", "2i", 0.3675, 0.8872, 0.6208], ["O", "2i", 0.3894, 0.5578, 0.3892], ["O", "2i", 0.3914, 0.0143, 0.8809], ["O", "2i", 0.4311, 0.6176, 0.7606], ["O", "2i", 0.4318, 0.3268, 0.7556]], "relaxed_in": "r²SCAN", "starting_structure": "a measured one from the Crystallography Open Database"}, "ground_state": {"method": "r²SCAN", "program": "dft", "energy_above_hull_meV_per_atom": 23, "magnetic_order": "none"}, "notes_on_the_results": {"notes": ["By Löwdin's projections, O12's p orbital along the axis of Vzz holds 1.59 electrons, and the two across it 1.80 each on average; O2's p orbital along the axis of Vzz holds 1.59 electrons, and the two across it 1.81 each on average; O4's p orbital along the axis of Vzz holds 1.60 electrons, and the two across it 1.80 each on average. These counts move charge from anions to cations, so they compare only between sites with like neighbours, and to about 0.03 electron. In our tests such counts followed large changes of a gradient, but not always those of about 10%.", "Where the asymmetry is near 1, Vzz's sign and axis say little.", "The remaining notes are on the crystal's structure and ground state.", "The crystal's relaxation moved far from the starting structure."]}, "run_times": {"this_property": ["r²SCAN single point with electric field gradients (54 atoms, 60 k-points): 52 s on 16 vCPUs (AMD EPYC).", "r²SCAN single point (54 atoms, 60 k-points): 74 s on 16 vCPUs (AMD EPYC).", "Together these used 34 vCPU-minutes."]}}